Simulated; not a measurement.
{"formula": "SrTaO2N", "space_group": "Cc", "property": "infrared spectrum", "method": {"name": "r²SCAN, from the harmonic vibrations at Γ and the Born charges", "program": "dft", "known_error": "In our tests of r²SCAN on 200 measured infrared and Raman lines of 41 crystals, half of the frequencies were within 1.6% and nine in ten within 7%, soft ones worst, but no intensity was compared with a measurement."}, "notes": ["By symmetry, the optical modes are 13A′ + 14A″, seen in both Raman and infrared spectra.", "Only a few kinds of bond are examined in naming a mode's motion, so it may also stretch others.", "The lines are at their harmonic, transverse frequencies. Stability away from Γ wasn't calculated. Intensities are areas, averaged over directions and for a mole of the formula as it's written. A relative one has the largest as 100. Brackets give the direction of the field that is absorbed. Only the main shares of the kinetic energy are given.", "The values leave out spin–orbit coupling.", "The remaining notes are on the crystal's structure and ground state.", "The gap in r²SCAN is typically 20 to 30% too narrow, by our tests."], "structure": {"cell": {"a": 9.792, "b": 5.763, "c": 5.744, "beta": 125.68}, "sites": [["Sr", "4a", 0, 0.2493, 0], ["Ta", "4a", 0.2479, 0.2666, 0.7511], ["O", "4a", 0.2151, 0.0046, 0.4352], ["O", "4a", 0.4929, 0.1993, 0.971], ["N", "4a", 0.267, 0.4959, 0.0048]], "relaxed_in": "r²SCAN", "starting_structure": "a calculated one from the Open Quantum Materials Database"}, "values": {"infrared_active_lines": 27, "strongest_line_cm-1": 712, "its_intensity_km_per_mol": 1859, "total_intensity_km_per_mol": 10179, "highest_polar_longitudinal_frequency_cm-1": 1017, "lines": [{"frequency_cm-1": 50, "symmetry": "A″ (∥ b)", "relative_intensity": 4, "raman_active": true, "kinetic_energy": "O 74%, N 18%"}, {"frequency_cm-1": 62, "symmetry": "A′ (⊥ b)", "relative_intensity": 13, "raman_active": true, "kinetic_energy": "O 61%, Sr 23%"}, {"frequency_cm-1": 120, "symmetry": "A″ (∥ b)", "relative_intensity": 0, "raman_active": true, "kinetic_energy": "Sr 93%"}, {"frequency_cm-1": 129, "symmetry": "A′ (⊥ b)", "relative_intensity": 5, "raman_active": true, "kinetic_energy": "Sr 64%, Ta 19%"}, {"frequency_cm-1": 142, "symmetry": "A″ (∥ b)", "relative_intensity": 0, "raman_active": true, "kinetic_energy": "Sr 94%"}, {"frequency_cm-1": 142, "symmetry": "A′ (⊥ b)", "relative_intensity": 2, "raman_active": true, "kinetic_energy": "Sr 56%, Ta 20%"}, {"frequency_cm-1": 151, "symmetry": "A′ (⊥ b)", "relative_intensity": 2, "raman_active": true, "kinetic_energy": "Sr 92%"}, {"frequency_cm-1": 157, "symmetry": "A″ (∥ b)", "relative_intensity": 0, "raman_active": true, "kinetic_energy": "Sr 75%, Ta 24%"}, {"frequency_cm-1": 175, "symmetry": "A′ (⊥ b)", "relative_intensity": 41, "raman_active": true, "kinetic_energy": "O 78%, Ta 18%"}, {"frequency_cm-1": 195, "symmetry": "A′ (⊥ b)", "relative_intensity": 73, "raman_active": true, "kinetic_energy": "O 39%, Ta 31%, N 30%"}, {"frequency_cm-1": 202, "symmetry": "A′ (⊥ b)", "relative_intensity": 42, "raman_active": true, "kinetic_energy": "O 44%, N 31%, Ta 21%"}, {"frequency_cm-1": 220, "symmetry": "A″ (∥ b)", "relative_intensity": 52, "raman_active": true, "kinetic_energy": "Ta 50%, O 38%"}, {"frequency_cm-1": 235, "symmetry": "A″ (∥ b)", "relative_intensity": 1, "raman_active": true, "kinetic_energy": "Ta 51%, O 36%"}, {"frequency_cm-1": 242, "symmetry": "A′ (⊥ b)", "relative_intensity": 27, "raman_active": true, "kinetic_energy": "Ta 64%, O 22%"}, {"frequency_cm-1": 251, "symmetry": "A″ (∥ b)", "relative_intensity": 11, "raman_active": true, "kinetic_energy": "Ta 58%, O 29%"}, {"frequency_cm-1": 268, "symmetry": "A″ (∥ b)", "relative_intensity": 36, "raman_active": true, "kinetic_energy": "Ta 47%, O 42%"}, {"frequency_cm-1": 278, "symmetry": "A′ (⊥ b)", "relative_intensity": 8, "raman_active": true, "kinetic_energy": "O 58%, N 38%"}, {"frequency_cm-1": 310, "symmetry": "A″ (∥ b)", "relative_intensity": 8, "raman_active": true, "kinetic_energy": "O 77%, N 21%"}, {"frequency_cm-1": 441, "symmetry": "A″ (∥ b)", "relative_intensity": 0, "raman_active": true, "kinetic_energy": "O 58%, N 41%"}, {"frequency_cm-1": 444, "symmetry": "A′ (⊥ b)", "relative_intensity": 5, "raman_active": true, "kinetic_energy": "O 76%, N 23%"}, {"frequency_cm-1": 466, "symmetry": "A″ (∥ b)", "relative_intensity": 8, "raman_active": true, "kinetic_energy": "N 52%, O 48%"}, {"frequency_cm-1": 525, "symmetry": "A′ (⊥ b)", "relative_intensity": 7, "raman_active": true, "kinetic_energy": "O 90%", "motion": "stretches Ta–O"}, {"frequency_cm-1": 539, "symmetry": "A″ (∥ b)", "relative_intensity": 17, "raman_active": true, "kinetic_energy": "O 76%, N 23%", "motion": "stretches Ta–O"}, {"frequency_cm-1": 589, "symmetry": "A′ (⊥ b)", "relative_intensity": 40, "raman_active": true, "kinetic_energy": "O 82%, N 17%", "motion": "stretches Ta–O"}, {"frequency_cm-1": 624, "symmetry": "A″ (∥ b)", "relative_intensity": 31, "raman_active": true, "kinetic_energy": "O 78%, N 21%", "motion": "stretches Ta–O"}, {"frequency_cm-1": 712, "symmetry": "A′ (⊥ b)", "relative_intensity": 100, "raman_active": true, "kinetic_energy": "N 93%", "motion": "stretches Ta–N"}, {"frequency_cm-1": 987, "symmetry": "A″ (∥ b)", "relative_intensity": 14, "raman_active": true, "kinetic_energy": "N 72%, O 27%", "motion": "stretches Ta–N"}]}, "ground_state": {"method": "r²SCAN", "program": "dft", "energy_above_hull_meV_per_atom": 0, "magnetic_order": "none"}, "notes_on_the_results": {"notes": ["The Born charges, as means over directions and each element's atoms, are 2.49 for Sr, 7.58 for Ta, −3.09 for O and −3.90 for N. A line's dipole needn't follow from the mean Born charges, since their principal values run from −5.54 to −1.89 for O and from −7.52 to −2.05 for N.", "The remaining notes are on the crystal's structure and ground state.", "The crystal's relaxation began in space group P1 with 10 atoms in the primitive cell, and ended within 0.03 Å of the higher symmetry of space group Cc."]}, "run_times": {"this_property": ["r²SCAN DFPT Γ-point phonons, permittivity and Born charges with their ground state (10 atoms, 5×5×5 k-mesh, further k-points of its own for the field's response): 48 s on 16 vCPUs (AMD EPYC).", "r²SCAN DFPT Γ-point phonons with their ground state (10 atoms, 8×8×8 k-mesh): 60 s on 16 vCPUs (AMD EPYC).", "Together these used 29 vCPU-minutes."]}}